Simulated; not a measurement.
{"formula": "Pt2Al3", "space_group": "P-3m1", "property": "relaxed structure and ground state", "method": {"name": "r²SCAN+rVV10", "program": "dft", "spin_orbit_shift_from": {"band gap": "r²SCAN+rVV10+SOC", "formation energy": "r²SCAN+rVV10+SOC"}, "in_general": "The crystal is relaxed with density functional theory in a plane-wave PAW code, using r²SCAN+rVV10, with spin. That is r²SCAN, a meta-GGA functional, with the nonlocal rVV10 term for dispersion forces. DFT starts from a learned potential's guess (PET-MAD or PET-OMat) where that lies near the starting structure, and from the starting structure too where the guess goes far. A few collinear magnetic orders are tried wherever a moment survives, and the relaxation keeps the starting symmetry unless such an order lowers it. All this is at 0 K, for perfectly ordered crystals, without zero-point energy, spin–orbit coupling or a Hubbard U."}, "structure": {"cell": {"a": 4.201, "c": 5.179}, "sites": [["Pt", "2d", "1/3", "2/3", 0.1658], ["Al", "1a", 0, 0, 0], ["Al", "2d", "1/3", "2/3", 0.6467]], "relaxed_in": "r²SCAN+rVV10", "starting_structure": "a calculated one from the Materials Project", "before_relaxation": {"space_group": "P-3m1", "cell": {"a": 4.207, "c": 5.189}, "sites": [["Pt", "2d", "1/3", "2/3", 0.1661], ["Al", "1a", 0, 0, 0], ["Al", "2d", "1/3", "2/3", 0.6468]]}}, "values": {"volume_Å3_per_atom": 15.83, "density_g_per_cm3": 9.88, "formation_energy_eV_per_atom": -1.051, "cohesive_energy_eV_per_atom": 5.75, "band_gap_eV": 0.0, "formation_energy_with_spin_orbit_eV_per_atom": -1.032, "band_gap_with_spin_orbit_eV": 0.0, "magnetic_order": "none"}, "notes_on_the_results": {"notes": ["Relaxed Pt₂Al₃: space group P-3m1, 5 atoms in the primitive cell, 15.83 Å³ per atom, 9.88 g/cm³", "Neighbours: Pt has 8 Al at 2.49 to 2.69 Å and 3 Pt at 2.97 Å. Al1 has 6 Pt at 2.57 Å and 6 Al at 3.04 Å. Al2 has 5 Pt (1 at 2.49, 3 at 2.61 and 1 at 2.69 Å) and 6 Al (3 at 2.86 and 3 at 3.04 Å).", "Formation energy: −1.051 eV per atom, from fcc Pt (space group Fm-3m) and fcc Al (space group Fm-3m).", "Cohesive energy: 5.75 eV per atom, from free atoms. The elements' own are Pt 6.12, Al 3.74. The calculated values leave out spin–orbit coupling, which lowers the cohesive energy of this crystal by 0.24 eV per atom, to 5.51. That estimate combines the change in its formation energy with those in the elements' own cohesive energies.", "Magnetism: no moments. No lower state came from starting with parallel spins.", "Band gap (r²SCAN+rVV10): none, so it is a metal. The density of states at the Fermi level, averaged over about 0.1 eV, is 0.17 per eV per atom.", "In r²SCAN+rVV10 it is a metal with spin–orbit coupling and without it. The coupling hardly changes the density of states at the Fermi level.", "In r²SCAN+rVV10 the coupling raises the formation energy by 0.019 eV per atom, to −1.032."]}, "run_times": {"this_calculation": ["r²SCAN+rVV10 single point, 5 runs (5 atoms): from 3 s (144 k-points, spin-polarised) to 6 s (1,152 k-points) on 4 vCPUs (AMD EPYC), summing to 23 s.", "r²SCAN+rVV10 relaxation (5 atoms, 525 k-points, 6 steps): 6 s on 4 vCPUs (AMD EPYC).", "r²SCAN+rVV10 relaxation (5 atoms, 1,152 k-points, 4 steps): 4 s on 16 vCPUs (AMD EPYC).", "r²SCAN+rVV10 single point with band energies (5 atoms, 800 k-points, bands at 330 k-points): 3 s on 16 vCPUs (AMD EPYC).", "r²SCAN+rVV10 single point with density of states (5 atoms, 288 k-points, 2,304-point k-mesh for the density of states): 5 s on 4 vCPUs (AMD EPYC).", "r²SCAN+rVV10+SOC single point with density of states (5 atoms, 288 k-points, 2,304-point k-mesh for the density of states): 6 s on 16 vCPUs (AMD EPYC).", "Together these used 5.7 vCPU-minutes."]}}